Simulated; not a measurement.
{"formula": "Ca8Ag2Sn", "space_group": "C2/m", "property": "plasma frequency and Fermi velocity", "method": {"name": "r²SCAN", "program": "The DFT code and BoltzTraP2 26.3.1", "known_error": "In our tests on 28 metals, its plasma frequencies missed the measured ones by 13% in the median and were mostly too high, most of all in the magnets Fe and FeSn, at 1.7 and 2.6 times the measured."}, "notes": ["BoltzTraP2 interpolated the bands from 1256 irreducible k-points. The sums over the Fermi surface are at 300 K, without spin–orbit coupling. The plasma frequency is Drude's, unscreened. All electrons are taken to have one mean free path λ, which isn't calculated. Correlations that make electrons heavier are left out."], "values": {"plasma_frequency_eV": 2.27, "rms_fermi_velocity_1e5_m_per_s": 3.37, "resistivity_times_mean_free_path_1e-16_ohm_m2": 34.8, "lowest_plasma_frequency_eV": 1.92, "highest_plasma_frequency_eV": 2.43, "resistivity_times_mean_free_path_along_best_axis_1e-16_ohm_m2": 30.6, "resistivity_times_mean_free_path_along_worst_axis_1e-16_ohm_m2": 46.7}, "structure": {"cell": {"a": 9.405, "b": 14.101, "c": 5.668, "beta": 105.01}, "sites": [["Ca", "4g", 0, 0.2362, 0], ["Ca", "4i", 0.3742, 0, 0.1876], ["Ca", "8j", 0.1962, 0.1283, 0.5864], ["Ag", "4h", 0, 0.3158, 0.5], ["Sn", "2a", 0, 0, 0]], "relaxed_in": "r²SCAN", "starting_structure": "a calculated one from the Alexandria database"}, "ground_state": {"method": "r²SCAN", "program": "dft", "energy_above_hull_meV_per_atom": 89, "magnetic_order": "none"}, "notes_on_the_results": {"notes": ["The plasma frequency is 2.43 eV along b, 2.41 at 7° from a and 1.92 at 7° from the normal to the ab plane, with a root mean square of 2.27. On their own k-mesh, these sums have 0.57 states per eV and atom at the Fermi level.", "The resistivity times λ is 30.6 × 10⁻¹⁶ Ω m² along b, 31.1 along a and 46.7 normal to the ab plane, with a harmonic mean of 34.8."]}, "run_times": {"this_property": ["r²SCAN single point with band energies, 7 runs (11 atoms, 144 k-points): from 11 s (bands at 63 k-points) to 59 s (bands at 1,256 k-points) on 16 vCPUs (AMD EPYC), summing to 3.2 min.", "BoltzTraP2, band interpolation and Boltzmann transport, 4 runs (11 atoms, 7 bands): from 3 s (63 irreducible k-points) to 9 s (1,256 irreducible k-points) on 4 vCPUs (AMD EPYC), summing to 18 s.", "Together these used 52 vCPU-minutes."]}}